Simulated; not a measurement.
{"formula": "CuC2O4·3H2O", "space_group": "Pcca", "property": "band gap", "method": {"name": "HSE06, without phonons or spin–orbit coupling", "program": "dft", "known_error": "In our tests on nine magnetic oxides of copper, HSE06's gap was always wider than the measured one, by 1.4 eV on average."}, "notes": ["Excitations within a partly filled d shell can absorb light far below this gap.", "Coordinates of k are in the reciprocal axes of the conventional cell.", "The remaining notes are on the crystal's structure and ground state.", "r²SCAN binds monovalent Cu in oxides too weakly against divalent Cu and the metal, by about 0.1 eV for each Cu atom in our test against measurement. So it makes Cu₂O unstable against CuO and Cu, though the real one is stable.", "r²SCAN+rVV10 can choose the wrong magnetic order, or give one to a crystal that really has none."], "structure": {"cell": {"a": 9.372, "b": 6.599, "c": 9.973}, "sites": [["Cu", "4d", 0.25, 0, 0.1285], ["H", "8f", 0.0331, 0.4126, 0.1805], ["H", "8f", 0.1159, 0.3016, 0.7781], ["H", "8f", 0.2558, 0.2076, 0.358], ["C", "8f", 0.0136, 0.1032, 0.4675], ["O", "4c", 0, 0.5058, 0.25], ["O", "8f", 0.083, 0.1708, 0.1089], ["O", "8f", 0.1278, 0.1914, 0.4942], ["O", "8f", 0.1684, 0.1748, 0.7947]], "relaxed_in": "r²SCAN+rVV10", "starting_structure": "a measured one from the Crystallography Open Database"}, "values": {"band_gap_eV": 3.9, "gap_type": "indirect, but nearly direct", "valence_top_at": "zone-boundary point k = (0.5, 0, 0)", "conduction_bottom_at": "zone-boundary point k = (0.5, 0.5, 0)", "least_direct_gap_eV": 3.91, "least_direct_gap_at": "zone-boundary point k = (0.5, 0.5, 0)", "sizes_of_the_largest_moments_within_atomic_spheres_μB": {"Cu": 0.8}}, "ground_state": {"method": "r²SCAN+rVV10", "program": "dft", "energy_above_hull_meV_per_atom": 60, "band_gap_eV": 1.07, "magnetic_order": "antiferromagnetic"}, "notes_on_the_results": {"notes": ["The remaining notes are on the crystal's structure and ground state.", "Its volume ends 9% smaller than in the measured structure from which it began. The calculation leaves out thermal and zero-point expansion."]}, "run_times": {"this_property": ["HSE06 single point (64 atoms, 16 k-points, spin-polarised): 53 s on 32 vCPUs (AMD EPYC)."]}}